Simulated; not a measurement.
{"film": "amorphous Ga–Zn oxide (Ga:Zn = 1:1)", "defect": "an oxygen vacancy", "method": "Plane-wave PAW DFT in VASP 6.6.1, with the potentials In_d, Ga_d_GW, Zn, O and H, at 450 eV, in a periodic amorphous cell of about 72 metal atoms, made self-consistent at the one k-point (¼, ¼, ¼). Each run begins with a rough one in PBEsol, which in a charged cell gives a BRMIX warning, as it starts from neutral atoms. Every run is a single point at a structure that r²SCAN relaxed in our DFT code, in a cell that a learned potential had quenched. A defect's structure is a minimum from a search about one site. It needn't be the lowest there, nor its charge the stable one. The cell has one defect for about 100 O, and a uniform background cancels any charge. Its O are matched to the perfect film's by the least movement, which also names any vacant site, and a distance from the defect is from the nearest of that site and its H. r²SCAN and LAK are meta-GGAs, and HSE06 is a screened hybrid. A quadrupole coupling, as NMR sees it, is C_Q = eQV_zz/h, where V_zz is the largest principal value in size of the electric field gradient at the nucleus, with the atoms at rest and no spin. η is that tensor's asymmetry, from 0 to 1, and near 1 the sign of C_Q means little. Q is 2.85783 for ²H, −25.58 for ¹⁷O, 772 for ¹¹⁵In, 107 for ⁷¹Ga and 122 for ⁶⁷Zn, in mb (Pyykkö, Mol. Phys. 116, 1328, 2018), the last good to 8%. The cores are frozen, so their polarisation is left out. The atoms described are any H, any hydroxyl's O, the nearest metal to any H on metal and, where electrons are trapped, the nearby metal or pair of metals whose spheres gain most s electrons in r²SCAN. Beside an H, those must also match the metals that hold the electrons in our DFT code. If that leaves no O or no metal, the most changed one is added, which is that within 4 Å whose 1s level the defect moves most, up or down. In, Ga and Zn count as bonded to O within 2.65, 2.35 and 2.5 Å, and to H within 2.45, 2.2 and 2.25, and H to O within 1.3.", "film's_making": "The film is modelled by 8 cubic, periodic and stoichiometric cells of 162 atoms, with no surface and no hydrogen of their own. A learned potential cooled each from a melt, at 10 K/ps from 1,900 to 700 K, at no pressure. r²SCAN relaxed the cells to zero pressure, though a cube keeps a shear stress of about 1 GPa, and aged them: it put a vacancy (neutral, and +2) or a proton at each O, or a hydride beside each metal atom, relaxed, undid that and relaxed again, and kept any form that was over 0.04 eV lower with no O–O or metal–metal bond. A wider search can still find lower ones. A sputtered or ALD film isn't made so, and its structure may differ.", "known_errors": "Against PySCF's r²SCAN with all electrons in 11 small molecules, the gradients at In, Ga and Zn were on average 10 to 12% too small with the usual potentials, and 2 to 4% with semicore ones, which free the next s and p shells. With either they were about 4% too small at O, and 3% too large at H. In four cells of amorphous InGaZnO₄, semicore potentials raised In's by 10%, Ga's by 9% and Zn's by 4%. No value here is corrected for that. In five defects' cells with the usual potentials, a cutoff of 600 eV or four k-points moved an element's in r²SCAN by under 1% on average. No larger cell was tried, and no second code has repeated a film.", "lab_check": "Against seven measured couplings of Zn, Ga and O in crystalline oxides and hydroxides, r²SCAN's median miss was 20%, which misses our bar of 15%, LAK's 20% and HSE06's 18%. r²SCAN's were 20 to 26% too small at three Ga, 43% at the one Zn, and up to 17% too large at three O. With semicore potentials, which we tried afterwards, its median miss was 18%. We found none at In or H, or in a film.", "series": "Quadrupole couplings: oxygen vacancies in amorphous Ga–Zn oxide (Ga:Zn = 1:1)", "cell": {"name": "cell 4, site 106, from a later search", "atoms_with_no_defect": "Ga36 Zn36 O90", "side_Å": 12.64, "film's_density_g/cm³": 5.17}, "charge": "+2", "metals_about_the_vacant_site_in_the_perfect_film": "GaZn3", "atoms_within_4_Å_of_the_defect_or_described_below,_by_their_numbers_in_this_cell,_xyz_in_Å": "the vacant site: 0.00 0.00 0.00; O 122: -1.04 1.08 1.34; Ga 0: -1.91 -0.42 0.77; O 120: -0.87 -1.89 0.31; Zn 69: 1.07 -0.82 -2.39; Zn 39: 0.34 -2.06 1.81; O 73: 2.48 -0.87 -1.03; Zn 50: -0.90 2.77 0.24; O 95: 0.49 1.08 -2.79; O 128: 0.68 -0.56 3.06; O 155: -1.99 2.19 -1.22; Ga 3: -0.49 0.85 3.09; O 125: -3.30 -0.40 -0.35; O 106: 2.25 -2.11 1.50; Zn 58: -2.87 0.60 -1.90; Zn 38: 2.78 -0.26 2.11; O 149: 0.15 -2.54 -2.48; O 93: -1.73 -0.52 -3.24; O 103: 0.97 3.51 -0.81; O 74: -2.76 -1.21 2.32; Ga 8: 3.01 -2.39 -0.20; Ga 6: 1.50 2.57 -2.45; Ga 1: -1.82 -3.38 -0.29; O 105: 2.77 1.62 2.24", "about_this_form": ["The film doesn't go back once this defect is undone, so its changes include a lasting rearrangement."], "nuclei": [{"nucleus": "¹⁷O of atom 93", "is": "the most changed O within 4 Å", "neighbours_(and_how_many_O_each_metal_has)": "Ga at 1.89 Å (5 O), Ga at 1.91 Å (5 O), Zn at 2.09 Å (4 O), Zn at 2.32 Å (5 O)", "from_the_defect_Å": 3.71, "in_the_perfect_film": "Ga at 1.83 Å (5 O), Ga at 1.90 Å (5 O), Zn at 2.18 Å (6 O)", "moved_from_there_Å": 0.41, "in_the_perfect_film_in_r²SCAN": {"C_Q_MHz": -5.78, "η": 0.32}, "C_Q_MHz": {"r²SCAN": 4.94, "LAK": 4.77, "HSE06": 5.04}, "η": {"r²SCAN": 0.88, "LAK": 0.87, "HSE06": 0.92}}, {"nucleus": "⁶⁷Zn of atom 58", "is": "the most changed metal within 4 Å", "neighbours": "O at 1.89, 1.94, 1.97 and 2.09 Å; nearest metal Zn at 2.90 Å", "from_the_defect_Å": 3.49, "in_the_perfect_film": "O at 1.89, 1.94, 1.96 and 2.01 Å; nearest metal Zn at 2.94 Å", "moved_from_there_Å": 0.84, "in_the_perfect_film_in_r²SCAN": {"C_Q_MHz": -18.1, "η": 0.41}, "C_Q_MHz": {"r²SCAN": 16.3, "LAK": 16.6, "HSE06": 16.9}, "η": {"r²SCAN": 0.17, "LAK": 0.16, "HSE06": 0.15}}], "other_atoms_within_4_Å": {"columns": "the atom (and its neighbours), its distance from the defect in Å, C_Q in MHz in the perfect film in r²SCAN, the same here in r²SCAN, LAK and HSE06, and η here in r²SCAN", "rows": ["O 122 (Ga2Zn, was Ga3) 2.01 5.09 5.84 5.34 6.09 0.26", "Ga 0 (4 O, was 5 O) 2.10 -17.2 22.4 22.5 23.5 0.77", "O 120 (Ga2Zn) 2.11 -4.47 4.63 4.39 4.72 0.88", "Zn 69 (4 O, was 5 O) 2.75 14.6 15.1 15.6 15.5 0.57", "Zn 39 (4 O) 2.77 -19.8 -17.9 -18.1 -18.6 0.73", "O 73 (GaZn2, was GaZn3) 2.82 -3.30 -4.49 -4.20 -4.70 0.71", "Zn 50 (4 O) 2.92 35.3 19.7 20.2 20.3 0.95", "O 95 (Ga2Zn, was Ga2Zn2) 3.03 4.09 5.91 5.60 6.05 0.60", "O 128 (GaZn3) 3.19 3.71 2.16 1.99 2.28 0.73", "O 155 (GaZn2) 3.20 5.46 5.66 5.28 5.82 0.26", "Ga 3 (4 O) 3.24 7.2 -8.1 -8.0 -8.4 0.87", "O 125 (GaZn2) 3.34 5.00 4.28 3.97 4.43 0.62", "O 106 (Ga2Zn2) 3.44 2.75 -1.15 -1.09 -1.23 0.52", "Zn 38 (5 O) 3.50 -19.0 34.4 35.2 34.8 0.85", "O 149 (Ga2Zn) 3.55 5.69 5.72 5.35 5.90 0.64", "O 103 (Ga2Zn2, was Ga2Zn) 3.73 4.70 -2.70 -2.59 -2.80 0.37", "O 74 (Ga3) 3.80 5.08 5.52 5.24 5.63 0.11", "Ga 8 (4 O) 3.85 14.8 -16.6 -16.6 -17.6 0.78", "Ga 6 (4 O) 3.85 15.1 18.1 18.0 18.8 0.51", "Ga 1 (4 O) 3.86 19.1 -12.9 -12.7 -13.2 0.79", "O 105 (GaZn2) 3.91 4.96 4.31 3.83 4.54 0.79"]}, "run_times": ["r²SCAN ground state, with core levels and field gradients, in VASP, 2 runs (161 to 162 atoms): 352 to 666 s each on 16 vCPUs (AMD EPYC).", "LAK ground state, with core levels and field gradients, in VASP (161 atoms): 679 s on 16 vCPUs (AMD EPYC).", "HSE06 ground state, with core levels and field gradients, in VASP (161 atoms): 3,099 s on 16 vCPUs (AMD EPYC)."]}